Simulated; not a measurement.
{"formula": "Zn2Br3Cl", "space_group": "Pmm2", "property": "spin–orbit splittings at the band edges", "method": {"name": "r²SCAN with spin–orbit coupling", "program": "dft", "known_error": "In our tests on 11 semiconductors with no atom heavier than tellurium, r²SCAN's split-off energies were typically 5% under the measured ones (in Carrier and Wei, arXiv:cond-mat/0403409), while its gaps are usually too narrow, and its spin splittings have had only one test against measurement (Sakano et al., arXiv:1205.3005)."}, "notes": ["The bands, and so the gap, were made self-consistent with spin–orbit coupling, with no atom moved.", "The remaining notes are on the crystal's structure and ground state.", "The gap of a halide in r²SCAN+rVV10 is typically 25 to 35% too narrow, by our tests."], "values": {"r²SCAN_gap_without_the_coupling_eV": 3.57, "r²SCAN_gap_with_the_coupling_eV": 3.48, "valence_top_at": "Γ", "conduction_bottom_at": "Γ", "valence_spin_splitting_meV": 0, "valence_spin_splitting_coefficient_α_eV_Å": 0.06, "conduction_spin_splitting_meV": 0, "conduction_spin_splitting_coefficient_α_eV_Å": 0.06}, "structure": {"cell": {"a": 3.776, "b": 3.823, "c": 11.18}, "sites": [["Zn", "1a", 0, 0, 0], ["Zn", "1d", 0.5, 0.5, 0.4858], ["Br", "1b", 0, 0.5, 0.3521], ["Br", "1b", 0, 0.5, 0.8685], ["Br", "1c", 0.5, 0, 0.6181], ["Cl", "1c", 0.5, 0, 0.1164]], "relaxed_in": "r²SCAN+rVV10", "starting_structure": "a calculated one from the Open Quantum Materials Database"}, "ground_state": {"method": "r²SCAN+rVV10", "program": "dft", "energy_above_hull_meV_per_atom": 3, "magnetic_order": "none"}, "notes_on_the_results": {"notes": ["Without the coupling, neither edge is a threefold level that lies clear of the other bands, so no split-off energy is given.", "Spins at the valence edge: the band's two branches lie within 1 meV of each other. Near Γ they part by 2αk, with a linear coefficient α of 0.06 eV Å along [0 1 0] and next to nothing across it. The spins keep mostly to one axis, along [1 0 0]. Their component along it makes up 100% of their squared length, with each direction of k weighted by its splitting squared. Rashba's pattern makes up 52% of the spins' squared length, with the same weights.", "Spins at the conduction edge: the band's two branches lie within 1 meV of each other. Near Γ they part by 2αk, with a linear coefficient α of 0.06 eV Å along [1 0 0], under 0.05 along [0 1 0], and next to nothing at right angles to both. The spins circle round the point at right angles to k, in Rashba's pattern. Their component along any one axis makes up at most 66% of their squared length, with each direction of k weighted by its splitting squared. Rashba's pattern makes up 97% of the spins' squared length, with the same weights."]}, "run_times": {"this_property": ["r²SCAN single point, 2 runs (6 atoms): 7 s (60 k-points) and 18 s (270 k-points) on 4 vCPUs (Intel Xeon).", "r²SCAN single point with band energies, 3 runs (6 atoms, 60 k-points): from 7 s (bands at 6 k-points) to 13 s (bands at 100 k-points) on 4 vCPUs (Intel Xeon), summing to 28 s.", "r²SCAN+SOC single point with band energies (6 atoms, 60 k-points, with a search for the band edges over many further k-points): 14 s on 16 vCPUs (Intel Xeon).", "Together these used 7.3 vCPU-minutes."]}}